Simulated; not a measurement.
{"formula": "Ni2V2O7", "space_group": "P2_1/c", "property": "Bader charges", "method": {"name": "r²SCAN+U (U = 2.4 eV on Ni and 1 eV on V), with Bader's analysis of the density", "program": "our DFT code", "known_error": "In our tests on over 100 crystals, our DFT code's and VASP's mean charges of an element differed by 0.01 e in the median, and by about 0.3 e at most, in perchlorates, where our DFT code's match a calculation with all the electrons."}, "notes": ["Sites are numbered by element in the order of the structure's list, and are given only where an element's atoms differ by 0.05 e or more.", "A Bader charge is not an oxidation state: in a salt it's usually smaller, and in an alloy it also counts how the atoms share the space.", "Our own script averages the atoms' charges, and gives any maximum of the density on a bond between two like atoms of a non-metal or metalloid to those atoms.", "The remaining notes are on the crystal's structure and ground state.", "In our tests on oxides of divalent Mn or Ni, the gap in r²SCAN with a U was mostly too narrow, by up to 1.8 eV.", "r²SCAN+U can choose the wrong magnetic order, or give one to a crystal that really has none."], "caution": "The crystal's structure or ground state is in some doubt; see the notes after the results.", "structure": {"cell": {"a": 6.533, "b": 8.295, "c": 9.36, "beta": 99.97}, "sites": [["Ni", "4e", 0.1464, 0.1215, 0.4633], ["Ni", "4e", 0.3035, 0.1127, 0.1792], ["V", "4e", 0.1942, 0.0191, 0.8128], ["V", "4e", 0.3621, 0.7404, 0.0314], ["O", "4e", 0.0282, 0.0836, 0.2477], ["O", "4e", 0.1466, 0.6206, 0.9932], ["O", "4e", 0.1692, 0.1308, 0.9599], ["O", "4e", 0.2558, 0.1416, 0.6813], ["O", "4e", 0.3207, 0.6257, 0.6519], ["O", "4e", 0.3962, 0.6305, 0.3762], ["O", "4e", 0.4272, 0.1261, 0.3949]], "relaxed_in": "r²SCAN+U (U = 2.4 eV on Ni and 1 eV on V)", "starting_structure": "a measured one from the Crystallography Open Database"}, "values": {"mean_charges_e": {"Ni": 1.42, "V": 2.28, "O": -1.06}, "charges_of_unlike_sites_e": {"O1": -1.05, "O2": -1.08, "O3": -1.05, "O4": -1.05, "O5": -0.95, "O6": -1.15, "O7": -1.08}, "mean_basin_volumes_Å3": {"Ni": 8.6, "V": 7.5, "O": 13.2}}, "ground_state": {"method": "r²SCAN+U", "program": "our DFT code", "energy_above_hull_meV_per_atom": 0, "magnetic_order": "antiferromagnetic", "kind_of_order_is_decided_in_this_method": false}, "notes_on_the_results": {"notes": ["The remaining notes are on the crystal's structure and ground state.", "The magnetic order is undecided, since the lowest states are too close to rank with confidence."]}, "run_times": {"this_property": ["Our DFT code, r²SCAN+U single point with Bader charges (44 atoms, 72 k-points, spin-polarised): 3.8 min on 16 vCPUs (AMD EPYC)."]}}